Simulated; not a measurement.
{"formula": "ZrTiNb", "space_group": "I2_12_12_1", "property": "Bader charges", "method": {"name": "r²SCAN, with Bader's analysis of the density", "program": "our DFT code", "known_error": "In our tests on over 100 crystals, our DFT code's and VASP's mean charges of an element differed by 0.01 e in the median, and by about 0.3 e at most, in perchlorates, where our DFT code's match a calculation with all the electrons."}, "notes": ["A Bader charge is not an oxidation state: in a salt it's usually smaller, and in an alloy it also counts how the atoms share the space.", "Our own script averages the atoms' charges, and gives any maximum of the density on a bond between two like atoms of a non-metal or metalloid to those atoms.", "Electrons between the atoms, as in an electride, count as an atom's unless the density has a maximum there."], "structure": {"cell": {"a": 5.161, "b": 5.781, "c": 7.951}, "sites": [["Zr", "4c", 0, 0.25, 0.1252], ["Ti", "4a", 0.5026, 0, 0.25], ["Nb", "4b", 0.25, 0.7827, 0]], "relaxed_in": "r²SCAN", "starting_structure": "a calculated one from the Alexandria database"}, "values": {"mean_charges_e": {"Zr": 0.87, "Ti": 0.38, "Nb": -1.25}, "mean_basin_volumes_Å3": {"Zr": 18.7, "Ti": 15.5, "Nb": 25.1}}, "ground_state": {"method": "r²SCAN", "program": "our DFT code", "energy_above_hull_meV_per_atom": 105, "magnetic_order": "none"}, "notes_on_the_results": {"notes": ["The remaining notes are on the crystal's structure and ground state.", "The crystal's relaxation began in space group Imma with 6 atoms in the primitive cell, and didn't keep that symmetry."]}, "run_times": {"this_property": ["Our DFT code, r²SCAN single point with Bader charges (6 atoms, 10×10×10 k-mesh): 93 s on 4 vCPUs (Intel Xeon)."]}}